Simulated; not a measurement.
{"formula": "La4ScMg3", "space_group": "P4/mmm", "property": "plasma frequency and Fermi velocity", "method": {"name": "r²SCAN", "program": "The DFT code and BoltzTraP2 26.3.1", "known_error": "In our tests on 28 metals, its plasma frequencies missed the measured ones by 13% in the median and were mostly too high, most of all in the magnets Fe and FeSn, at 1.7 and 2.6 times the measured."}, "notes": ["BoltzTraP2 interpolated the bands from 1356 irreducible k-points. The sums over the Fermi surface are at 300 K, without spin–orbit coupling. The plasma frequency is Drude's, unscreened. All electrons are taken to have one mean free path λ, which isn't calculated. Correlations that make electrons heavier are left out."], "values": {"plasma_frequency_eV": 2.72, "rms_fermi_velocity_1e5_m_per_s": 2.88, "resistivity_times_mean_free_path_1e-16_ohm_m2": 21.3, "lowest_plasma_frequency_eV": 1.83, "highest_plasma_frequency_eV": 3.07, "resistivity_times_mean_free_path_along_best_axis_1e-16_ohm_m2": 16.9, "resistivity_times_mean_free_path_along_worst_axis_1e-16_ohm_m2": 45.6}, "structure": {"cell": {"a": 3.954, "c": 16.114}, "sites": [["La", "2g", 0, 0, 0.1272], ["La", "2g", 0, 0, 0.3746], ["Sc", "1c", 0.5, 0.5, 0], ["Mg", "1d", 0.5, 0.5, 0.5], ["Mg", "2h", 0.5, 0.5, 0.2491]], "relaxed_in": "r²SCAN", "starting_structure": "a calculated one from the Alexandria database"}, "ground_state": {"method": "r²SCAN", "program": "dft", "energy_above_hull_meV_per_atom": 33, "magnetic_order": "none"}, "notes_on_the_results": {"notes": ["The plasma frequency is 3.07 eV in the ab plane and 1.83 along c, with a root mean square of 2.72. On their own k-mesh, these sums have 1.07 states per eV and atom at the Fermi level.", "The resistivity times λ is 16.9 × 10⁻¹⁶ Ω m² in the ab plane and 45.6 along c, with a harmonic mean of 21.3."]}, "run_times": {"this_property": ["r²SCAN single point with band energies (8 atoms, 196 k-points, bands at 44 k-points): 21 s on 4 vCPUs (AMD EPYC).", "r²SCAN single point with band energies, 8 runs (8 atoms, 196 k-points): from 6 s (bands at 98 k-points) to 25 s (bands at 1,356 k-points) on 16 vCPUs (AMD EPYC), summing to 2.1 min.", "BoltzTraP2, band interpolation and Boltzmann transport, 5 runs (8 atoms, 8 bands): from 3 s (44 irreducible k-points) to 15 s (1,356 irreducible k-points) on 4 vCPUs (AMD EPYC), summing to 28 s.", "Together these used 37 vCPU-minutes."]}}